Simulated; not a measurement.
{"formula": "BaMgBiF", "space_group": "P4/nmm", "property": "point defect", "of": {"defect": "Bi on F's site"}, "method": {"name": "HSE06 supercell at one k-point, with the atoms held where r²SCAN+rVV10 left them after a search in PBEsol, and corrected for its size", "program": "VASP 6.6.1, with our DFT code for the band gap and the permittivities, and pydefect 0.10.1 for the correction"}, "notes": ["Charges from +2 to −2 were calculated, in a supercell of 48 atoms whose images lie 10.4 Å apart. There, at one mean-value k-point, away from Γ, VASP relaxed 16 defect structures with PBEsol, and then, with r²SCAN+rVV10, the best at each charge that the defect held. A relaxation stops, often at its first step in the second functional, once it is predicted to gain under 4 meV more in the first or 8 meV in the second, and that gain is counted. One that runs out of steps may have up to 50 meV left. The size correction (after Kumagai and Oba) uses a static permittivity of 14.4 to 15.7 by axis.", "Only the nearest neighbours are listed, so longer bonds may be left out.", "The remaining notes are on the crystal's structure and ground state.", "Without spin–orbit coupling, the gap in r²SCAN+rVV10 of a compound of Pb, Bi or Po can be far wider than the real one, as it is in PbTe and Bi₂Te₃.", "With spin–orbit coupling a gap in r²SCAN+rVV10 is usually too narrow, so it needn't be nearer the real one than the gap without."], "structure": {"origin_choice": 2, "cell": {"a": 4.656, "c": 9.748}, "sites": [["Ba", "2c", 0.25, 0.25, 0.3655], ["Mg", "2a", 0.75, 0.25, 0], ["Bi", "2c", 0.25, 0.25, 0.8156], ["F", "2b", 0.75, 0.25, 0.5]], "relaxed_in": "r²SCAN+rVV10", "starting_structure": "a calculated one, made by putting other elements into a structure from the Materials Project or the Crystallography Open Database and relaxing it with the learned potential PET-OMat"}, "values": {"host_band_gap_eV": 1.5, "stable_charges": [2, 0, -1], "further_charges_may_be_stable": true, "transition_levels": [{"charges": "+2/0", "above_valence_band_eV": 0.47, "below_conduction_band_eV": 1.03}, {"charges": "0/-1", "above_valence_band_eV": 1.21, "below_conduction_band_eV": 0.29}]}, "ground_state": {"method": "r²SCAN+rVV10", "program": "our DFT code", "energy_above_hull_meV_per_atom": 0, "magnetic_order": "none"}, "notes_on_the_results": {"notes": ["VASP then ran HSE06 on five of the defect's structures and on the perfect cell, with the atoms held. Those are the states that were stable in r²SCAN or might become so, and the hybrid hasn't tested any other charge. The valence-band top is the perfect cell's highest level, moved by r²SCAN's step from its k-point to the true top, and the gap of 1.5 eV is HSE06's by our DFT code. These values leave out spin–orbit coupling, which narrows the ground state's gap by 0.56 eV.", "As the Fermi level rises through the gap, the defect's charge goes from +2 to 0, then −1. (+2/0) lies 0.47 eV above the valence-band top and 1.03 eV below the conduction-band bottom. It takes more than one electron at once, but there the charge +1 lies 0.00 eV higher, so near that a negative U isn't shown. (0/−1) lies 1.21 eV above the valence-band top and 0.29 eV below the conduction-band bottom.", "Counting from the valence-band top, the study from r²SCAN+rVV10's energies, in the same gap, has (+2/+1) at 0.45 eV; (+1/0) at 0.58 eV; (0/−1) at 1.15 eV.", "At a charge of −1, with one unpaired electron and 57% of the atoms' spin on one Bi, it has 4 Ba at 3.06 to 3.29 Å, 1 Bi at 3.30 Å and 2 F at 3.39 Å, where F had 4 Ba at 2.67 Å and 2 F at 3.29 Å, and lies 0.6 Å off the site, and one Ba atom has moved 0.8 Å away from the defect's site. At a charge of 0, it has 1 Bi at 3.00 Å, 4 Ba at 3.15 to 3.48 Å and 2 F at 3.34 Å, where F had 4 Ba at 2.67 Å and 2 F at 3.29 Å, and lies 0.9 Å off the site, and one F atom has moved 0.9 Å away from the defect's site. At a charge of +2, it has 2 Bi at 2.95 Å, 4 Ba at 3.14 to 3.55 Å and 1 Mg at 3.43 Å, where F had 4 Ba at 2.67 Å, and lies 1.4 Å off the site, and 2 Ba atoms have moved 0.8 Å away from the defect's site."], "on_the_method": {"known_error": "This sort of defect wasn't checked systematically, but donors' levels deeper than 0.1 eV were 0.3 eV from measured ones on average, and anion vacancies' 0.5 eV."}}, "run_times": {"this_property": ["Our DFT code, r²SCAN single point, 2 runs (8 atoms): 9 s (75 k-points) and 16 s (192 k-points) on 4 vCPUs (AMD EPYC).", "Our DFT code, r²SCAN single point with band energies, 2 runs (8 atoms, 75 k-points): 7 s (bands at 3 k-points) and 25 s (bands at 58 k-points) on 4 vCPUs (AMD EPYC).", "Our DFT code, HSE06 single point (8 atoms, 64 k-points): 24 s on 16 vCPUs (AMD EPYC).", "Our DFT code, r²SCAN single point with band energies (8 atoms, 147 k-points, bands at 4 k-points): 11 s on 4 vCPUs (AMD EPYC).", "Our DFT code, r²SCAN DFPT Γ-point phonons, permittivity and Born charges with their ground state (8 atoms, 100 k-points, 500-point k-mesh for the density and further k-points of its own for the field's response): 59 s on 16 vCPUs (AMD EPYC).", "pydefect, finite-size charge corrections, 20 runs: 2 to 3 s each on 4 vCPUs, summing to 46 s.", "Its runs, timed or not, include those on the perfect crystal, and the semilocal search for the defect's structures."]}}